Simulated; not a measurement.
{"formula": "Ba2Al", "space_group": "I4/mmm", "property": "plasma frequency and Fermi velocity", "method": {"name": "r²SCAN+rVV10", "program": "The DFT code and BoltzTraP2 26.3.1", "known_error": "In our tests on 28 metals, its plasma frequencies missed the measured ones by 13% in the median and were mostly too high, most of all in the magnets Fe and FeSn, at 1.7 and 2.6 times the measured."}, "notes": ["BoltzTraP2 interpolated the bands from 347 irreducible k-points. The sums over the Fermi surface are at 300 K, without spin–orbit coupling, averaged over magnetic domains. The plasma frequency is Drude's, unscreened. All electrons are taken to have one mean free path λ, which isn't calculated. Correlations that make electrons heavier are left out.", "These are the figures of the magnetic order that is given, and can change much with that order."], "caution": "The crystal's structure or ground state is in some doubt; see the notes after the results.", "structure": {"cell": {"a": 4.212, "c": 15.126}, "sites": [["Ba", "4e", 0, 0, 0.3743], ["Al", "2a", 0, 0, 0]], "relaxed_in": "r²SCAN+rVV10", "starting_structure": "a calculated one from the Alexandria database"}, "values": {"plasma_frequency_eV": 2.61, "rms_fermi_velocity_1e5_m_per_s": 4.4, "resistivity_times_mean_free_path_1e-16_ohm_m2": 33.1, "lowest_plasma_frequency_eV": 1.77, "highest_plasma_frequency_eV": 2.95, "resistivity_times_mean_free_path_along_best_axis_1e-16_ohm_m2": 25.5, "resistivity_times_mean_free_path_along_worst_axis_1e-16_ohm_m2": 80.2}, "ground_state": {"method": "r²SCAN+rVV10", "program": "dft", "energy_above_hull_meV_per_atom": 62, "magnetic_order": "antiferromagnetic", "kind_of_order_is_decided_in_this_method": false}, "notes_on_the_results": {"notes": ["The plasma frequency is 2.95 eV in the ab plane and 1.77 along c, with a root mean square of 2.61. On their own k-mesh, these sums have 0.60 states per eV and atom at the Fermi level.", "The resistivity times λ is 25.5 × 10⁻¹⁶ Ω m² in the ab plane and 80.2 along c, with a harmonic mean of 33.1.", "The remaining notes are on the crystal's structure and ground state.", "Another structure of this formula, one from Alexandria in space group C2/m, lies 24 meV per atom below the crystal.", "The magnetic order is undecided, since the lowest states are too close to rank with confidence. Only some starts reach its moments, and DFT often gives such a metal moments that the real one lacks, so this one's may not be real."]}, "run_times": {"this_property": ["r²SCAN+rVV10 single point with band energies, 5 runs (6 atoms, 864 k-points, spin-polarised): from 19 s (bands at 347 k-points) to 50 s (bands at 320 k-points) on 16 vCPUs, summing to 2.7 min.", "BoltzTraP2, band interpolation and Boltzmann transport, 3 runs (6 atoms, 12 bands): from 5 s (58 irreducible k-points) to 6 s (347 irreducible k-points) on 4 vCPUs (Intel Xeon), summing to 16 s.", "Together these used 44 vCPU-minutes."]}}